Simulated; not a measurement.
{"formula": "K2Ni2CrSe4", "space_group": "C2/m", "property": "electric field gradients and quadrupole couplings", "method": {"name": "r²SCAN", "program": "our DFT code", "known_error": "In our tests on 74 crystals, none a known magnet or with a U, 83 quadrupole couplings lay typically 10% from the measured ones, but small ones can be far off, and in four salts with nearly degenerate d orbitals Fe's Mössbauer splittings were mostly 1.6 to 3 times too large."}, "notes": ["The gradients are for atoms at rest. Vzz is the tensor's principal value of largest size. A coupling is the size of eQVzz/h, for the isotope's tabulated quadrupole moment Q (Stone, IAEA, INDC(NDS)-0833, 2021). A site's number counts its element's sites in the structure's order.", "The gradient at Ni is less sure than the known error says. In our repeats of gradients over 0.3 × 10²¹ V/m² that passed our other checks, our DFT code's and VASP's sizes differed by over a quarter at 17 of 48 sites of Ni and 12 of 44 of Ir, against 4% of all others.", "The gradients are those of the magnetic state, whose order, uneven filling of the orbitals or slight distortion can give a site a gradient or an asymmetry that the structure's symmetry forbids. Where it makes a site's atoms differ, the largest is given. An NQR line leaves out the hyperfine field of that order, which would split it.", "The remaining notes are on the crystal's structure and ground state.", "r²SCAN can give a metal moments that are too large, or that the real one lacks, and can choose the wrong order."], "caution": "Some of these results are doubtful; see the notes after them.", "structure": {"cell": {"a": 14.701, "b": 3.79, "c": 7.677, "beta": 110.58}, "sites": [["K", "4i", 0.1287, 0, 0.5542], ["Ni", "4i", 0.3072, 0, 0.0105], ["Cr", "2a", 0, 0, 0], ["Se", "4i", 0.1903, 0, 0.1781], ["Se", "4i", 0.4764, 0, 0.2076]], "relaxed_in": "r²SCAN", "starting_structure": "a calculated one from the Alexandria database"}, "values": {"sites": {"K": {"Vzz_1e21_V_per_m2": -1.64, "asymmetry": 0.27, "Vzz_axis": "at 36° to its shortest bond (to Se)", "isotope": "39K", "quadrupole_coupling_size_MHz": 2.39, "highest_NQR_line_MHz": 1.21}, "Ni": {"Vzz_1e21_V_per_m2": 3.41, "asymmetry": 0.73, "isotope": "61Ni", "quadrupole_coupling_size_MHz": 13.4, "highest_NQR_line_MHz": 7.25}, "Cr": {"Vzz_1e21_V_per_m2": 1.99, "asymmetry": 0.27, "isotope": "53Cr", "quadrupole_coupling_size_MHz": 7.21, "highest_NQR_line_MHz": 3.65}, "Se1": {"Vzz_1e21_V_per_m2": -7.38, "asymmetry": 0.49}, "Se2": {"Vzz_1e21_V_per_m2": -2.69, "asymmetry": 0.15}}}, "ground_state": {"method": "r²SCAN", "program": "our DFT code", "energy_above_hull_meV_per_atom": 43, "magnetic_order": "antiferromagnetic"}, "notes_on_the_results": {"notes": ["At Ni, Cr, Se1 and Se2, a coarser mesh of k-points may change the gradient by up to a quarter, or by 0.04 × 10²¹ V/m² where it is small."]}, "run_times": {"this_property": ["Our DFT code, r²SCAN single point with electric field gradients, 2 runs (18 atoms, spin-polarised): 2.1 min (240 k-points) and 8.2 min (540 k-points) on 16 vCPUs."]}}